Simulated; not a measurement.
{"formula": "Ca5GaSi2", "space_group": "I4/mcm", "property": "magnetic ground state among collinear orders", "method": {"name": "r²SCAN", "program": "dft", "known_error": "On metals with no moment on V to Ni or in an f shell in our tests, it told rightly whether a magnet has a net moment or is an antiferromagnet in 4 of 7, gave moments to 7 of 18 that have no magnetic order, and made weak magnets' moments several times too large. Its competing phases and elements may have used any of our builds. Put on one zero, their energies agreed within 0.13 meV per atom in nine of ten, but about one magnetic run in fifty ended in another state."}, "notes": ["The moments are spins alone, and a site's is that within a sphere whose radius is about 0.4 of its atom's shortest bond."], "caution": "Some of these results are doubtful; see the notes after them.", "structure": {"cell": {"a": 7.705, "c": 14.987}, "sites": [["Ca", "4c", 0, 0, 0], ["Ca", "16l", 0.1782, 0.6782, 0.1392], ["Ga", "4a", 0, 0, 0.25], ["Si", "8h", 0.3893, 0.8893, 0]], "relaxed_in": "r²SCAN", "starting_structure": "a calculated one from the Alexandria database"}, "values": {"magnetic_order": "antiferromagnetic", "kind_of_order_is_decided_in_this_method": true, "net_moment_μB_per_formula_unit": 0.0, "site_moments_μB": {"Ga": [0.3, -0.3]}, "list_of_orders": [{"order": "the ground state's order (spins opposed in all of the Ga–Ga pairs at 7.49 Å)", "energy_meV_per_magnetic_atom": -19.0}, {"order": "parallel spins", "energy_meV_per_magnetic_atom": 0}, {"order": "no moments", "energy_meV_per_magnetic_atom": 26}]}, "ground_state": {"method": "r²SCAN", "program": "dft", "energy_above_hull_meV_per_atom": 21}, "notes_on_the_results": {"notes": ["By their coarse meshes of k-points, the list's energies can be several meV off.", "Spins are parallel out to 5.45 Å, and opposed in all of the Ga–Ga pairs at 7.49 Å and in none at 7.71 Å. The spins form alternating (001) layers, 7.5 Å apart. DFT often gives a metal weak moments that the real one lacks, so this one's may not be real.", "This is the lowest state found from eight collinear starts. The list's distances and energies, per Ga, are from rougher runs with fewer k-points, on the structure relaxed from parallel spins. With the full k-points, and relaxed only where that promised a gain, this state lies 19.2 meV per Ga below parallel spins. Relaxing this order promised next to no gain, so its structure is the one to which the parallel start relaxed."]}}